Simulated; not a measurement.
{"formula": "K4La3PuS8", "space_group": "R-3m", "property": "magnetic ground state among collinear orders", "method": {"name": "r²SCAN+rVV10", "program": "dft", "known_error": "On compounds of Ce, Yb and the actinides in our tests, it told rightly whether a magnet has a net moment or is an antiferromagnet in 29 of 41, and gave moments to 30 of 43 that have no magnetic order."}, "notes": ["The moments are spins alone, and a site's is that within a sphere whose radius is about 0.4 of its atom's shortest bond.", "The values with spin–orbit coupling rest on a further run, with no atom moved and the spins started along c. All the others leave it out. A small change in an actinide's spin doesn't show that the coupling matters little.", "A partly filled 5f shell has several states in r²SCAN, and a calculation can end in one that is up to 0.1 eV per atom above the lowest, with another gap and another ranking of the magnetic orders.", "The moments on plutonium are the spins alone, without the orbital moment, which opposes the spin and is usually as large or larger. The real moments on plutonium, and their order, may be quite different, or they may vanish. With five 5f electrons plutonium's real moment is about 1 μB at most, and with six it is zero, so a larger spin here doesn't mean a larger real moment.", "r²SCAN puts the filled 5f levels of plutonium too high and the empty ones too low, so the real gap may be much wider than r²SCAN's.", "With spin–orbit coupling a gap in r²SCAN+rVV10 is usually too narrow, so it needn't be nearer the real one than the gap without."], "caution": "Some of these results are doubtful; see the notes after them.", "structure": {"cell": {"a": 8.48, "c": 21.745}, "sites": [["K", "3a", 0, 0, 0], ["K", "9e", 0.5, 0, 0], ["La", "9d", 0.5, 0, 0.5], ["Pu", "3b", 0, 0, 0.5], ["S", "6c", 0, 0, 0.2378], ["S", "18h", 0.1634, 0.8366, 0.5699]], "relaxed_in": "r²SCAN+rVV10", "starting_structure": "a calculated one from the Alexandria database"}, "values": {"magnetic_order": "ferromagnetic", "kind_of_order_is_decided_in_this_method": false, "net_moment_μB_per_formula_unit": 5.0, "magnetisation_T": 0.13, "site_moments_μB": {"Pu": 4.75}, "with_spin_orbit": {"sizes_of_spin_moments_μB": {"Pu": 4.57}, "net_spin_moment_μB_per_formula_unit": 4.85}, "without_it_on_the_same_k_points": {"sizes_of_spin_moments_μB": {"Pu": 4.75}, "net_spin_moment_μB_per_formula_unit": 5.0}, "list_of_orders_from_another_structure_or_filling": [{"order": "spins opposed in 2/3 of the Pu–Pu pairs at 8.48 Å and 1/3 at 8.75 Å", "energy_meV_per_magnetic_atom": -1.7}, {"order": "spins opposed in none of the Pu–Pu pairs at 8.48 Å and all at 8.75 Å", "energy_meV_per_magnetic_atom": -0.2}, {"order": "parallel spins", "energy_meV_per_magnetic_atom": 0}, {"order": "spins opposed in 2/3 of the Pu–Pu pairs at 8.48 Å and 2/3 at 8.75 Å", "energy_meV_per_magnetic_atom": 0.7}]}, "ground_state": {"method": "r²SCAN+rVV10", "program": "dft", "energy_above_hull_meV_per_atom": 2}, "notes_on_the_results": {"notes": ["By their coarse meshes of k-points, the list's energies can be several meV off.", "The runs in the list of orders had another structure, spin state or filling of the orbitals than the ground state, so their energies don't measure the coupling of its spins.", "The magnetic order is undecided, since the lowest states are too close to rank with confidence. One of them has opposed spins and no net moment, and the values are for another.", "This is the lowest state found from ten collinear starts. The list's distances and energies, per Pu, are from rougher runs with fewer k-points, on one structure close to the final one. With the two compared states relaxed and with the full k-points, the best other state lies 0.2 meV per Pu higher.", "Parallel spins gain 235 meV per Pu on leaving the crystal's symmetry, under which the electrons share a degenerate level's orbitals equally. That comes from filling some of those orbitals rather than others, together with the distortion, and mostly from the filling if the atoms hardly move.", "Spin–orbit coupling, which the search of orders leaves out, splits an f shell's levels by itself, so the real crystal may gain nothing by distorting."]}}